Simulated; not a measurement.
{"series": "β-hydride elimination, as the crystal changes (reaction: C(CH₃)₃* → H* + CH₂C(CH₃)₂(g); face: (001)-c(4×4)β; cover of the other sites: none; other atom's group: nothing; at the two atoms of one dimer (As–C(CH₃)₃ and bare As))", "what_changes": "the crystal", "about": "These values are gathered from the members' own records, and the series may have further members that aren't given here. A pair of members is compared in the methods that have both. The methods disagree on it if two put it in opposite orders, each by more than any stated margin, and it's otherwise too close to tell if one is within that margin. Signs are counted likewise. A percentage is null where the mean size is within the margin. Agreement between methods doesn't show that they're right.", "quantities": [{"quantity": "the largest rise on the whole way from the reactants to the products, any desorption included, in eV", "methods_and_checks": ["Plane-wave PAW DFT on slabs in the DFT code, with no zero-point terms. A learned potential proposed the structures, r²SCAN+rVV10 converged them, and any other method is a single point on those. Too few measurements were found to check this sort of step. Against 2 barriers to ethylene's leaving from ethyl groups on Si(001), with and without Ge, with zero-point terms added and the lowest of our mechanisms for each, r²SCAN+rVV10 was off by 0.06 eV on average (3% of their mean size), and too high in 1. On the same structures the error was 0.17 eV (9%) in HSE06-D3(BJ), 0.16 eV (8%) in rev-vdW-DF2, 0.59 eV (31%) in RPBE. Both references rest on desorption peaks with an assumed prefactor, and are uncertain by about 15%. RPBE has no dispersion term, so can put a state that dispersion binds, as it does a large adsorbed molecule, far too high. The methods' agreement is therefore also counted without it."], "members": [{"member": "AlAs", "note": "Its own record lists a doubt. One of its bonds parts where no saddle was located, so its value may be too low.", "r²SCAN+rVV10": 1.36, "HSE06-D3(BJ)": 1.53, "rev-vdW-DF2": 1.2, "RPBE": 0.82}, {"member": "GaAs", "note": "Its own record lists a doubt. One of its bonds parts where no saddle was located, so its value may be too low.", "r²SCAN+rVV10": 1.36, "HSE06-D3(BJ)": 1.44, "rev-vdW-DF2": 1.35, "RPBE": 0.96}], "agreement": {"margin": 0.03, "all methods but RPBE": {"on_each_member's_sign": {"agree": 2, "disagree": 0}, "on_each_pair's_order": {"agree": 0, "disagree": 1}}, "all methods": {"on_each_member's_sign": {"agree": 2, "disagree": 0}, "on_each_pair's_order": {"agree": 0, "disagree": 1}}, "HSE06-D3(BJ) against r²SCAN+rVV10": {"on_each_member's_sign": {"agree": 2, "disagree": 0}, "on_each_pair's_order": {"agree": 0, "disagree": 0, "too_close_to_tell": 1}, "mean_difference": 0.125, "mean_absolute_difference_as_percent_of_the_mean_size": 9.2, "mean_absolute_difference_in_changes_between_members_as_percent_of_their_mean_size": null}, "rev-vdW-DF2 against r²SCAN+rVV10": {"on_each_member's_sign": {"agree": 2, "disagree": 0}, "on_each_pair's_order": {"agree": 0, "disagree": 0, "too_close_to_tell": 1}, "mean_difference": -0.085, "mean_absolute_difference_as_percent_of_the_mean_size": 6.3, "mean_absolute_difference_in_changes_between_members_as_percent_of_their_mean_size": null}, "RPBE against r²SCAN+rVV10": {"on_each_member's_sign": {"agree": 2, "disagree": 0}, "on_each_pair's_order": {"agree": 0, "disagree": 0, "too_close_to_tell": 1}, "mean_difference": -0.47, "mean_absolute_difference_as_percent_of_the_mean_size": 34.6, "mean_absolute_difference_in_changes_between_members_as_percent_of_their_mean_size": null}}}, {"quantity": "the reaction energy, in eV", "methods_and_checks": ["Plane-wave PAW DFT on slabs in the DFT code, with no zero-point terms. A learned potential proposed the structures, r²SCAN+rVV10 converged them, and any other method is a single point on those. Too few measurements were found to check this sort of step. Against 2 barriers to ethylene's leaving from ethyl groups on Si(001), with and without Ge, with zero-point terms added and the lowest of our mechanisms for each, r²SCAN+rVV10 was off by 0.06 eV on average (3% of their mean size), and too high in 1. On the same structures the error was 0.17 eV (9%) in HSE06-D3(BJ), 0.16 eV (8%) in rev-vdW-DF2, 0.59 eV (31%) in RPBE. Both references rest on desorption peaks with an assumed prefactor, and are uncertain by about 15%. RPBE has no dispersion term, so can put a state that dispersion binds, as it does a large adsorbed molecule, far too high. The methods' agreement is therefore also counted without it."], "members": [{"member": "AlAs", "note": "Its own record lists a doubt.", "r²SCAN+rVV10": 1.32, "HSE06-D3(BJ)": 1.43, "rev-vdW-DF2": 1.19, "RPBE": 0.31}, {"member": "GaAs", "note": "Its own record lists a doubt.", "r²SCAN+rVV10": 1.3, "HSE06-D3(BJ)": 1.41, "rev-vdW-DF2": 1.16, "RPBE": 0.3}], "agreement": {"margin": 0.03, "all methods but RPBE": {"on_each_member's_sign": {"agree": 2, "disagree": 0}, "on_each_pair's_order": {"agree": 0, "disagree": 0, "too_close_to_tell": 1}}, "all methods": {"on_each_member's_sign": {"agree": 2, "disagree": 0}, "on_each_pair's_order": {"agree": 0, "disagree": 0, "too_close_to_tell": 1}}, "HSE06-D3(BJ) against r²SCAN+rVV10": {"on_each_member's_sign": {"agree": 2, "disagree": 0}, "on_each_pair's_order": {"agree": 0, "disagree": 0, "too_close_to_tell": 1}, "mean_difference": 0.11, "mean_absolute_difference_as_percent_of_the_mean_size": 8.4, "mean_absolute_difference_in_changes_between_members_as_percent_of_their_mean_size": null}, "rev-vdW-DF2 against r²SCAN+rVV10": {"on_each_member's_sign": {"agree": 2, "disagree": 0}, "on_each_pair's_order": {"agree": 0, "disagree": 0, "too_close_to_tell": 1}, "mean_difference": -0.135, "mean_absolute_difference_as_percent_of_the_mean_size": 10.3, "mean_absolute_difference_in_changes_between_members_as_percent_of_their_mean_size": null}, "RPBE against r²SCAN+rVV10": {"on_each_member's_sign": {"agree": 2, "disagree": 0}, "on_each_pair's_order": {"agree": 0, "disagree": 0, "too_close_to_tell": 1}, "mean_difference": -1.0, "mean_absolute_difference_as_percent_of_the_mean_size": 76.7, "mean_absolute_difference_in_changes_between_members_as_percent_of_their_mean_size": null}}}]}